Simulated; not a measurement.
{"subject": "Diffusion of Ru along the Σ9 (114)[1-10] symmetric tilt boundary of Cu (fcc)", "series": ["Solutes and the host's own atoms diffusing along the Σ9 (114)[1-10] symmetric tilt boundary of Cu (fcc), in which the moving element changes", "Diffusion of Ru along grain boundaries of Cu (fcc), in which the boundary changes", "Diffusion of Ru along the Σ9 (114)[1-10] symmetric tilt boundary of metals, in which the host changes"], "method": "Plane-wave PAW r²SCAN, at a cutoff of 450 eV, with no spin–orbit coupling, zero-point energy, tunnelling or entropy. The periodic cell has 216 sites and one defect, 10.1 Å from its images. Its size is fixed, as are the atoms at its second boundary, 11.5 Å away. The perfect crystal's cell has 108 sites, and meshes that are about as dense. A learned potential proposed the defect's forms and the hops between them, some of several atoms at once, within about 4.5 Å of the boundary. An optimiser of ours then relaxed on r²SCAN's forces the forms that might be lowest, and the forms and saddles of the lowest routes, aiming at 0.03 eV/Å, on 4 k-points and with a Gaussian smearing of 0.25 eV. It passed by those of the host's hops that the potential, corrected by the case's DFT results, put about 0.3 eV or more under their route's top. For some lesser hop it found only a path that stays under the route's top, and no saddle. Hops in which atoms pass from site to site in a ring round the cell were left out. Each relaxed hop was traced from end to end, in steps that move no atom by more than about 1 Å, so a short one may have no points but its ends and its top. No frequencies were calculated. Each energy is a single point on 24 k-points, with a search for lower electronic states, extrapolated from a smearing of 0.15 eV. There the program solves a few k-points and interpolates to the rest, and the search's trials take a coarser mesh. The other methods are such single points on r²SCAN's deciding structures, on 24 k-points, scaled to their own volume of Cu: PBEsol (360 eV, lengths × 0.9964) and RPBE (360 eV, lengths × 1.0269). Lengths, charges and moments are r²SCAN's. A route is a chain of hops that carries Ru on without end, at least partly along the named direction, and its migration barrier is its highest point over that defect's lowest form. A guest and its vacancy or extra atom travel together, within about half the cell's width, so routes on which they part are left out. Each activation energy counts from the lowest state in its own cell, so where the boundary binds the mover it can have a higher one than the crystal and still carry more. An activation energy adds the cost of forming that defect from the lowest state of Ru in the same cell, with the host's atoms taken from or given to the perfect crystal.", "known_errors": "In random cases without a gap, a second search, twice as hard and on another potential, changed the easiest direction's value by 0.03 eV on average (2% of the mean value), and by over 0.1 eV in 4 of 32, and the other direction's by 0.02 eV on average (1% of the mean value), and by over 0.1 eV in 3 of 32. In tests, mostly of metals' grain boundaries, a new search in a cell of about twice the area changed the easiest direction's value by 0.15 eV on average (8% of the mean value), and by over 0.1 eV in 7 of 12, and the other direction's by 0.13 eV on average (6% of the mean value), and by over 0.1 eV in 3 of 11. One ordered boundary or interface at 0 K isn't a real one, which is more disordered and has many routes.", "lab_check": "This sort missed its lab check, of activation energies in metals. Differences between guests in one metal were off by 0.41 eV, or 148% of their measured size. Differences between metals' self-diffusion were off by 0.50 eV, or 54% of their measured size. Most guests' measurements are of the triple product, which includes segregation, and were compared with the route's top over the guest in the perfect crystal. The median of three of our higher-energy boundaries stood for a polycrystal. Each was taken in its easiest direction, though a real polycrystal needs the harder ones too.", "clean_boundary": {"method": "r²SCAN", "crystal": "fcc", "sigma": 9, "disorientation_deg": 38.94, "energy_J_m2": 0.664, "excess_volume_A": 0.12, "work_of_separation_J_m2": 3.12, "roomiest_hole_radius_A": 1.9, "roomiest_hole_radius_in_the_bulk_A": 1.79, "repeat_in_coincidence_cells": 1, "found_by": "A search of 12,279 trials on interatomic potentials, ranked by the learned PET-MAD, varied the grains' slide, the boundary's number of atoms and its repeat, at the crystal's composition. r²SCAN relaxed the lowest candidates, and this is the lowest of those that ended soundly, or the simplest that ties with it."}, "doubts": ["Some of these results are doubtful; see the notes after them."], "in_the_perfect_crystal": [{"defect": "Ru on a site", "searched": {"PET-MAD": {"starts": 5, "forms": 1}, "r²SCAN": {"forms": 1}}, "forms": [{"form": "A", "Ru": {"neighbours_A": {"Cu": [2.55, 2.55, 2.55, 2.55, 2.55, 2.56, 2.56, 2.56, 2.56, 2.56, 2.56, 2.56]}, "next_atom_beyond_those_A": 3.58, "Voronoi_volume_A3": 11.8, "from_the_nearest_Cu_site_A": 0.0, "Bader_charge_e": -0.25, "moment_muB": -0.0}, "over_the_lowest_form_eV": {"r²SCAN": 0.0}}], "lowest_form_over_the_lowest_state_of_Ru_here_eV": {"r²SCAN": 0.0, "PBEsol": 0.0, "RPBE": 0.0}}, {"defect": "Ru in place of Cu, with one Cu vacancy", "searched": {"PET-MAD": {"starts": 20, "forms": 6, "paths": 9}, "r²SCAN": {"forms": 6, "paths": 1}}, "forms": [{"form": "A", "Ru": {"neighbours_A": {"Cu": [2.54, 2.55, 2.55, 2.55, 2.55, 2.55, 2.56, 2.56, 2.56, 2.56, 2.56, 2.56]}, "next_atom_beyond_those_A": 3.56, "Voronoi_volume_A3": 11.8, "from_the_nearest_Cu_site_A": 0.02, "Bader_charge_e": -0.25, "moment_muB": -0.0}, "emptiest_Cu_site_before_it_was_emptied": {"neighbours_A": {"Cu": [2.53, 2.53, 2.53, 2.53, 2.53, 2.53, 2.53, 2.53, 2.53, 2.53, 2.53, 2.53]}, "next_atom_beyond_those_A": 3.58, "Voronoi_volume_A3": 11.4}, "nearest_atom_to_that_site_now_A": 2.48, "Ru_to_that_A": 4.36, "over_the_lowest_form_eV": {"r²SCAN": 0.0}}, {"form": "B", "Ru": {"neighbours_A": {"Cu": [2.55, 2.55, 2.55, 2.56, 2.56, 2.56, 2.56, 2.56, 2.56, 2.56, 2.56, 2.56]}, "next_atom_beyond_those_A": 3.57, "Voronoi_volume_A3": 11.8, "from_the_nearest_Cu_site_A": 0.01, "Bader_charge_e": -0.25, "moment_muB": 0.0}, "emptiest_Cu_site_before_it_was_emptied": {"neighbours_A": {"Cu": [2.53, 2.53, 2.53, 2.53, 2.53, 2.53, 2.53, 2.53, 2.53, 2.53, 2.53, 2.53]}, "next_atom_beyond_those_A": 3.58, "Voronoi_volume_A3": 11.4}, "nearest_atom_to_that_site_now_A": 2.49, "Ru_to_that_A": 5.65, "over_the_lowest_form_eV": {"r²SCAN": 0.05}}, {"form": "C", "Ru": {"neighbours_A": {"Cu": [2.55, 2.55, 2.55, 2.55, 2.56, 2.56, 2.56, 2.56, 2.56, 2.56, 2.56, 2.58]}, "next_atom_beyond_those_A": 3.57, "Voronoi_volume_A3": 11.8, "from_the_nearest_Cu_site_A": 0.01, "Bader_charge_e": -0.25, "moment_muB": -0.0}, "emptiest_Cu_site_before_it_was_emptied": {"neighbours_A": {"Cu": [2.53, 2.53, 2.53, 2.53, 2.53, 2.53, 2.53, 2.53, 2.53, 2.53, 2.53, 2.53]}, "next_atom_beyond_those_A": 3.58, "Voronoi_volume_A3": 11.4}, "nearest_atom_to_that_site_now_A": 2.46, "Ru_to_that_A": 5.04, "over_the_lowest_form_eV": {"r²SCAN": 0.1}}, {"form": "D", "Ru": {"neighbours_A": {"Cu": [2.52, 2.52, 2.52, 2.52, 2.55, 2.55, 2.57, 2.57, 2.58, 2.58, 2.58]}, "next_atom_beyond_those_A": 3.49, "Voronoi_volume_A3": 12.7, "from_the_nearest_Cu_site_A": 0.06, "Bader_charge_e": -0.23, "moment_muB": 0.0}, "emptiest_Cu_site_before_it_was_emptied": {"neighbours_A": {"Cu": [2.53, 2.53, 2.53, 2.53, 2.53, 2.53, 2.53, 2.53, 2.53, 2.53, 2.53, 2.53]}, "next_atom_beyond_those_A": 3.58, "Voronoi_volume_A3": 11.4}, "nearest_atom_to_that_site_now_A": 2.46, "Ru_to_that_A": 2.46, "over_the_lowest_form_eV": {"r²SCAN": 0.13}}], "lowest_form_over_the_lowest_state_of_Ru_here_eV": {"r²SCAN": 1.13, "PBEsol": 1.23, "RPBE": 0.98}, "main_hops": [{"hop": 1, "between_forms": ["D", "D"], "atoms_that_move_A": [["Ru", 2.4]], "Ru_at_the_top": {"neighbours_A": {"Cu": [2.41, 2.41, 2.41, 2.41, 2.73, 2.73, 2.73, 2.73]}, "next_atom_beyond_those_A": 3.28, "Voronoi_volume_A3": 14.8, "Bader_charge_e": -0.03, "moment_muB": 1.37}, "top_over_its_two_ends_eV": {"r²SCAN": [1.14, 1.14]}, "top_over_the_lowest_form_eV": {"r²SCAN": 1.26}}], "lowest_route_in_any_direction": {"hops_in_a_repeat": 5, "repeat_A": 2.53, "highest_hop": 1, "migration_barrier_eV": {"r²SCAN": 1.26, "PBEsol": 1.33, "RPBE": 1.22}}}, {"defect": "Ru as an interstitial, or on a site beside an interstitial Cu atom", "not_calculated": "The learned potential put this defect's forms, and any routes that it found, over 1 eV above another's."}], "at_the_boundary": [{"defect": "Ru on a site", "searched": {"PET-MAD": {"starts": 27, "forms": 11}, "r²SCAN": {"forms": 2}}, "forms": [{"form": "A", "Ru": {"height_A": 2.01, "neighbours_A": {"Cu": [2.56, 2.56, 2.64, 2.65, 2.65, 2.66, 2.66, 2.66, 2.67, 2.67, 2.68, 2.68, 2.73]}, "next_atom_beyond_those_A": 3.63, "Voronoi_volume_A3": 12.8, "from_the_nearest_Cu_site_A": 0.02, "Bader_charge_e": -0.2, "moment_muB": 0.0}, "over_the_lowest_form_eV": {"r²SCAN": 0.0}}], "lowest_form_over_the_lowest_state_of_Ru_here_eV": {"r²SCAN": 0.0, "PBEsol": 0.0, "RPBE": 0.0}}, {"defect": "Ru in place of Cu, with one Cu vacancy", "searched": {"PET-MAD": {"starts": 275, "forms": 255, "paths": 385}, "r²SCAN": {"forms": 22, "paths": 14, "further_tops_looked_at": 4}}, "forms": [{"form": "A", "Ru": {"height_A": 2.01, "neighbours_A": {"Cu": [2.55, 2.56, 2.61, 2.62, 2.63, 2.64, 2.65, 2.66, 2.68, 2.68, 2.68, 2.68, 2.75]}, "next_atom_beyond_those_A": 3.6, "Voronoi_volume_A3": 12.7, "from_the_nearest_Cu_site_A": 0.03, "Bader_charge_e": -0.21, "moment_muB": 0.0}, "emptiest_Cu_site_before_it_was_emptied": {"height_A": 0.6, "neighbours_A": {"Cu": [2.43, 2.43, 2.44, 2.46, 2.47, 2.47, 2.53, 2.53, 2.53, 2.53, 2.74]}, "next_atom_beyond_those_A": 3.39, "Voronoi_volume_A3": 11.6}, "nearest_atom_to_that_site_now_A": 2.34, "Ru_to_that_A": 3.71, "over_the_lowest_form_eV": {"r²SCAN": 0.0}}, {"form": "B", "Ru": {"height_A": 1.99, "neighbours_A": {"Cu": [2.56, 2.56, 2.64, 2.66, 2.66, 2.66, 2.67, 2.67, 2.68, 2.68, 2.68, 2.68, 2.7]}, "next_atom_beyond_those_A": 3.65, "Voronoi_volume_A3": 12.9, "from_the_nearest_Cu_site_A": 0.03, "Bader_charge_e": -0.19, "moment_muB": 0.0}, "emptiest_Cu_site_before_it_was_emptied": {"height_A": 0.6, "neighbours_A": {"Cu": [2.43, 2.43, 2.44, 2.46, 2.47, 2.47, 2.53, 2.53, 2.53, 2.53, 2.74]}, "next_atom_beyond_those_A": 3.39, "Voronoi_volume_A3": 11.6}, "nearest_atom_to_that_site_now_A": 2.32, "Ru_to_that_A": 4.96, "over_the_lowest_form_eV": {"r²SCAN": 0.04}}, {"form": "C", "Ru": {"height_A": 2.02, "neighbours_A": {"Cu": [2.56, 2.56, 2.64, 2.66, 2.66, 2.66, 2.66, 2.66, 2.66, 2.67, 2.68, 2.68, 2.72]}, "next_atom_beyond_those_A": 3.64, "Voronoi_volume_A3": 12.8, "from_the_nearest_Cu_site_A": 0.01, "Bader_charge_e": -0.19, "moment_muB": 0.0}, "emptiest_Cu_site_before_it_was_emptied": {"height_A": 3.03, "neighbours_A": {"Cu": [2.45, 2.46, 2.48, 2.48, 2.48, 2.48, 2.49, 2.49, 2.49, 2.53, 2.53]}, "next_atom_beyond_those_A": 3.4, "Voronoi_volume_A3": 11.4}, "nearest_atom_to_that_site_now_A": 2.37, "Ru_to_that_A": 4.48, "over_the_lowest_form_eV": {"r²SCAN": 0.08}}, {"form": "D", "Ru": {"height_A": 1.04, "neighbours_A": {"Cu": [2.5, 2.5, 2.54, 2.54, 2.54, 2.54, 2.56, 2.56, 2.67, 2.79, 2.79]}, "next_atom_beyond_those_A": 3.27, "Voronoi_volume_A3": 13.4, "from_the_nearest_Cu_site_A": 0.25, "Bader_charge_e": -0.19, "moment_muB": 0.0}, "emptiest_Cu_site_before_it_was_emptied": {"height_A": 2.15, "neighbours_A": {"Cu": [2.44, 2.44, 2.45, 2.49, 2.49, 2.51, 2.51, 2.53, 2.53, 2.53, 2.53]}, "next_atom_beyond_those_A": 3.38, "Voronoi_volume_A3": 11.5}, "nearest_atom_to_that_site_now_A": 2.21, "Ru_to_that_A": 2.21, "over_the_lowest_form_eV": {"r²SCAN": 0.35}}, {"form": "E", "Ru": {"height_A": 2.13, "neighbours_A": {"Cu": [2.47, 2.49, 2.5, 2.52, 2.52, 2.53, 2.55, 2.55, 2.55, 2.57, 2.57]}, "next_atom_beyond_those_A": 3.37, "Voronoi_volume_A3": 11.9, "from_the_nearest_Cu_site_A": 0.03, "Bader_charge_e": -0.23, "moment_muB": 0.0}, "emptiest_Cu_site_before_it_was_emptied": {"height_A": 0.6, "neighbours_A": {"Cu": [2.43, 2.43, 2.44, 2.46, 2.47, 2.47, 2.53, 2.53, 2.53, 2.53, 2.74]}, "next_atom_beyond_those_A": 3.39, "Voronoi_volume_A3": 11.6}, "nearest_atom_to_that_site_now_A": 2.34, "Ru_to_that_A": 3.49, "over_the_lowest_form_eV": {"r²SCAN": 0.39}}, {"form": "F", "Ru": {"height_A": 0.62, "neighbours_A": {"Cu": [2.47, 2.48, 2.48, 2.49, 2.51, 2.52, 2.54, 2.55, 2.58, 2.58, 2.76]}, "next_atom_beyond_those_A": 3.34, "Voronoi_volume_A3": 12.1, "from_the_nearest_Cu_site_A": 0.04, "Bader_charge_e": -0.21, "moment_muB": -0.0}, "emptiest_Cu_site_before_it_was_emptied": {"height_A": 1.02, "neighbours_A": {"Cu": [2.43, 2.43, 2.44, 2.5, 2.5, 2.53, 2.53, 2.62, 2.62, 2.65, 2.65, 2.68]}, "next_atom_beyond_those_A": 3.46, "Voronoi_volume_A3": 11.6}, "nearest_atom_to_that_site_now_A": 2.3, "Ru_to_that_A": 4.31, "over_the_lowest_form_eV": {"r²SCAN": 0.49}}, {"form": "G", "Ru": {"height_A": 0.63, "neighbours_A": {"Cu": [2.47, 2.47, 2.48, 2.49, 2.51, 2.51, 2.55, 2.55, 2.56, 2.56, 2.77]}, "next_atom_beyond_those_A": 3.34, "Voronoi_volume_A3": 12.0, "from_the_nearest_Cu_site_A": 0.04, "Bader_charge_e": -0.21, "moment_muB": -0.0}, "emptiest_Cu_site_before_it_was_emptied": {"height_A": 0.6, "neighbours_A": {"Cu": [2.43, 2.43, 2.44, 2.46, 2.47, 2.47, 2.53, 2.53, 2.53, 2.53, 2.74]}, "next_atom_beyond_those_A": 3.39, "Voronoi_volume_A3": 11.6}, "nearest_atom_to_that_site_now_A": 2.33, "Ru_to_that_A": 5.05, "over_the_lowest_form_eV": {"r²SCAN": 0.5}}, {"form": "H", "Ru": {"height_A": 2.07, "neighbours_A": {"Cu": [2.49, 2.49, 2.52, 2.52, 2.54, 2.55, 2.55, 2.56, 2.57, 2.57]}, "next_atom_beyond_those_A": 3.37, "Voronoi_volume_A3": 13.3, "from_the_nearest_Cu_site_A": 0.14, "Bader_charge_e": -0.18, "moment_muB": 0.0}, "emptiest_Cu_site_before_it_was_emptied": {"height_A": 1.02, "neighbours_A": {"Cu": [2.43, 2.43, 2.44, 2.5, 2.5, 2.53, 2.53, 2.62, 2.62, 2.65, 2.65, 2.68]}, "next_atom_beyond_those_A": 3.46, "Voronoi_volume_A3": 11.6}, "nearest_atom_to_that_site_now_A": 2.3, "Ru_to_that_A": 2.3, "over_the_lowest_form_eV": {"r²SCAN": 0.52}}, {"form": "I", "Ru": {"height_A": 2.13, "neighbours_A": {"Cu": [2.48, 2.48, 2.48, 2.49, 2.49, 2.52, 2.56, 2.58, 2.59, 2.61]}, "next_atom_beyond_those_A": 3.3, "Voronoi_volume_A3": 13.0, "from_the_nearest_Cu_site_A": 0.11, "Bader_charge_e": -0.19, "moment_muB": 0.0}, "emptiest_Cu_site_before_it_was_emptied": {"height_A": 2.15, "neighbours_A": {"Cu": [2.44, 2.44, 2.45, 2.49, 2.49, 2.51, 2.51, 2.53, 2.53, 2.53, 2.53]}, "next_atom_beyond_those_A": 3.38, "Voronoi_volume_A3": 11.5}, "nearest_atom_to_that_site_now_A": 2.26, "Ru_to_that_A": 2.42, "over_the_lowest_form_eV": {"r²SCAN": 0.53}}], "lowest_form_over_the_lowest_state_of_Ru_here_eV": {"r²SCAN": 0.86, "PBEsol": 0.96, "RPBE": 0.73}, "main_hops": [{"hop": 1, "between_forms": ["I", "I"], "atoms_that_move_A": [["Ru", 2.31]], "Ru_at_the_top": {"height_A": 1.99, "neighbours_A": {"Cu": [2.41, 2.42, 2.46, 2.55, 2.56, 2.61, 2.63, 2.65, 2.66]}, "next_atom_beyond_those_A": 3.22, "Voronoi_volume_A3": 14.1, "Bader_charge_e": -0.09, "moment_muB": 1.11}, "top_over_its_two_ends_eV": {"r²SCAN": [0.31, 0.31]}, "top_over_the_lowest_form_eV": {"r²SCAN": 0.84}}, {"hop": 2, "between_forms": ["I", "E"], "atoms_that_move_A": [["Cu", 2.27]], "Cu_at_the_top": {"height_A": 1.4, "neighbours_A": {"Cu": [2.26, 2.36, 2.38]}, "next_atom_beyond_those_A": 2.73, "Voronoi_volume_A3": 14.5, "Bader_charge_e": 0.12, "moment_muB": -0.0}, "top_over_its_two_ends_eV": {"r²SCAN": [0.4, 0.55]}, "top_over_the_lowest_form_eV": {"r²SCAN": 0.93}}, {"hop": 3, "between_forms": ["one that isn't listed", "one that isn't listed"], "atoms_that_move_A": [["Cu", 2.32]], "Cu_at_the_top": {"height_A": 0.17, "neighbours_A": {"Cu": [2.29, 2.44, 2.49, 2.49], "Ru": [2.36]}, "next_atom_beyond_those_A": 2.87, "Voronoi_volume_A3": 14.6, "Bader_charge_e": 0.08, "moment_muB": -0.0}, "top_over_the_lowest_form_eV": {"r²SCAN": 1.05}}, {"hop": 4, "between_forms": ["one that isn't listed", "one that isn't listed"], "atoms_that_move_A": [["Ru", 2.07]], "Ru_at_the_top": {"height_A": 0.23, "neighbours_A": {"Cu": [2.38, 2.41, 2.52, 2.54, 2.6, 2.79, 2.83, 2.91, 2.98, 2.99]}, "next_atom_beyond_those_A": 3.19, "Voronoi_volume_A3": 14.9, "Bader_charge_e": -0.06, "moment_muB": 1.24}, "top_over_the_lowest_form_eV": {"r²SCAN": 1.06}}, {"hop": 5, "between_forms": ["F", "G"], "atoms_that_move_A": [["Cu", 2.24]], "Cu_at_the_top": {"height_A": 0.28, "neighbours_A": {"Cu": [2.29, 2.32, 2.47, 2.47, 2.6, 2.74, 2.87]}, "next_atom_beyond_those_A": 2.91, "Voronoi_volume_A3": 14.5, "Bader_charge_e": 0.08, "moment_muB": 0.0}, "top_over_its_two_ends_eV": {"r²SCAN": [0.58, 0.57]}, "top_over_the_lowest_form_eV": {"r²SCAN": 1.08}}, {"hop": 6, "between_forms": ["H", "D"], "atoms_that_move_A": [["Ru", 2.07]], "Ru_at_the_top": {"height_A": 1.5, "neighbours_A": {"Cu": [2.45, 2.45, 2.45, 2.46, 2.65, 2.65, 2.78, 2.79, 2.79]}, "next_atom_beyond_those_A": 3.07, "Voronoi_volume_A3": 14.6, "Bader_charge_e": -0.1, "moment_muB": 1.05}, "top_over_its_two_ends_eV": {"r²SCAN": [0.57, 0.74]}, "top_over_the_lowest_form_eV": {"r²SCAN": 1.09}}], "lowest_route_along_[1-10]": {"hops_in_a_repeat": 5, "repeat_A": {"[1-10]": 2.53, "[22-1]": 0.0}, "highest_hop": 2, "migration_barrier_eV": {"r²SCAN": 0.93, "PBEsol": 0.94, "RPBE": 0.76}}, "lowest_route_along_[22-1]": {"hops_in_a_repeat": 34, "repeat_A": {"[1-10]": 2.53, "[22-1]": 10.73}, "highest_hop": 6, "migration_barrier_eV": {"r²SCAN": 1.09, "PBEsol": 1.11, "RPBE": 0.99}}}, {"defect": "Ru as an interstitial, or on a site beside an interstitial Cu atom", "searched": {"PET-MAD": {"starts": 168, "forms": 41, "paths": 253}, "r²SCAN": {"forms": 10, "paths": 9, "further_tops_looked_at": 2}}, "forms": [{"form": "A", "Ru": {"height_A": 2.08, "neighbours_A": {"Cu": [2.49, 2.5, 2.63, 2.63, 2.63, 2.64, 2.65, 2.65, 2.67, 2.67, 2.71, 2.71, 2.81]}, "next_atom_beyond_those_A": 3.59, "Voronoi_volume_A3": 12.7, "from_the_nearest_Cu_site_A": 0.07, "Bader_charge_e": -0.2, "moment_muB": -0.0}, "Cu_atom_farthest_off_a_site": {"height_A": 0.84, "neighbours_A": {"Cu": [2.19, 2.24, 2.24, 2.35, 2.35, 2.54, 2.54, 2.54, 2.74, 2.74]}, "next_atom_beyond_those_A": 3.04, "Voronoi_volume_A3": 10.6, "from_the_nearest_Cu_site_A": 1.11}, "Ru_to_that_A": 6.49, "host_atoms_well_off_their_sites": 2, "over_the_lowest_form_eV": {"r²SCAN": 0.0}}, {"form": "B", "Ru": {"height_A": 1.99, "neighbours_A": {"Cu": [2.48, 2.51, 2.61, 2.65, 2.68, 2.68, 2.68, 2.68, 2.7, 2.7, 2.71, 2.74, 2.79]}, "next_atom_beyond_those_A": 3.59, "Voronoi_volume_A3": 12.9, "from_the_nearest_Cu_site_A": 0.04, "Bader_charge_e": -0.19, "moment_muB": 0.0}, "Cu_atom_farthest_off_a_site": {"height_A": 0.48, "neighbours_A": {"Cu": [2.18, 2.27, 2.27, 2.4, 2.4, 2.47, 2.5, 2.51, 2.68, 2.69, 2.87]}, "next_atom_beyond_those_A": 3.32, "Voronoi_volume_A3": 10.6, "from_the_nearest_Cu_site_A": 1.14}, "Ru_to_that_A": 5.08, "host_atoms_well_off_their_sites": 2, "over_the_lowest_form_eV": {"r²SCAN": 0.03}}, {"form": "C", "Ru": {"height_A": 2.23, "neighbours_A": {"Cu": [2.35, 2.49, 2.5, 2.52, 2.61, 2.62, 2.64, 2.7, 2.71, 2.73, 2.83, 2.85, 2.96]}, "next_atom_beyond_those_A": 3.33, "Voronoi_volume_A3": 12.6, "from_the_nearest_Cu_site_A": 0.34, "Bader_charge_e": -0.2, "moment_muB": 0.0}, "Cu_atom_farthest_off_a_site": {"height_A": 0.48, "neighbours_A": {"Cu": [2.17, 2.24, 2.27, 2.38, 2.44, 2.45, 2.46, 2.57, 2.62, 2.81, 2.83]}, "next_atom_beyond_those_A": 3.32, "Voronoi_volume_A3": 10.6, "from_the_nearest_Cu_site_A": 1.21}, "Ru_to_that_A": 3.92, "host_atoms_well_off_their_sites": 3, "over_the_lowest_form_eV": {"r²SCAN": 0.25}}, {"form": "D", "Ru": {"height_A": 1.25, "neighbours_A": {"Cu": [2.37, 2.44, 2.46, 2.49, 2.5, 2.51, 2.54, 2.55, 2.69, 2.7, 2.86, 2.86]}, "next_atom_beyond_those_A": 3.18, "Voronoi_volume_A3": 11.9, "from_the_nearest_Cu_site_A": 0.55, "Bader_charge_e": -0.24, "moment_muB": 0.0}, "Cu_atom_farthest_off_a_site": {"height_A": 0.92, "neighbours_A": {"Cu": [2.18, 2.21, 2.24, 2.35, 2.39, 2.49, 2.54, 2.56]}, "next_atom_beyond_those_A": 2.75, "Voronoi_volume_A3": 10.7, "from_the_nearest_Cu_site_A": 1.19}, "Ru_to_that_A": 4.17, "host_atoms_well_off_their_sites": 2, "over_the_lowest_form_eV": {"r²SCAN": 0.47}}], "lowest_form_over_the_lowest_state_of_Ru_here_eV": {"r²SCAN": 1.76, "PBEsol": 1.84, "RPBE": 1.55}, "main_hops": [{"hop": 1, "between_forms": ["B", "C"], "atoms_that_move_A": [["Ru", 2.36], ["Cu", 2.36], ["Cu", 2.04], ["Cu", 1.83], ["Cu", 1.12], ["Cu", 1.0]], "Ru_at_the_top": {"height_A": 1.95, "neighbours_A": {"Cu": [2.42, 2.42, 2.57, 2.57, 2.58, 2.64, 2.68, 2.69, 2.69, 2.95, 2.96]}, "next_atom_beyond_those_A": 3.1, "Voronoi_volume_A3": 13.3, "Bader_charge_e": -0.1, "moment_muB": 1.1}, "top_over_its_two_ends_eV": {"r²SCAN": [0.59, 0.37]}, "top_over_the_lowest_form_eV": {"r²SCAN": 0.62}}, {"hop": 2, "between_forms": ["C", "D"], "atoms_that_move_A": [["Cu", 2.09], ["Ru", 1.99], ["Cu", 1.83], ["Cu", 1.31], ["Cu", 1.04], ["Cu", 0.86]], "Ru_at_the_top": {"height_A": 1.74, "neighbours_A": {"Cu": [2.25, 2.29, 2.31, 2.52, 2.58, 2.6, 2.62, 2.67, 2.7, 2.77]}, "next_atom_beyond_those_A": 3.08, "Voronoi_volume_A3": 11.9, "Bader_charge_e": -0.25, "moment_muB": -0.0}, "top_over_its_two_ends_eV": {"r²SCAN": [0.97, 0.75]}, "top_over_the_lowest_form_eV": {"r²SCAN": 1.22}}], "lowest_route_along_[1-10]": {"hops_in_a_repeat": 3, "repeat_A": {"[1-10]": 2.53, "[22-1]": 0.0}, "highest_hop": 1, "migration_barrier_eV": {"r²SCAN": 0.62, "PBEsol": 0.69, "RPBE": 0.6}}, "lowest_route_along_[22-1]": {"hops_in_a_repeat": 18, "repeat_A": {"[1-10]": 2.53, "[22-1]": 10.73}, "highest_hop": 2, "migration_barrier_eV": {"r²SCAN": 1.22, "PBEsol": 1.26, "RPBE": 1.0}}}], "result": {"in the perfect crystal": {"carried_in_r²SCAN_by": "Ru in place of Cu, with one Cu vacancy", "activation_energy_eV": {"r²SCAN": 2.39, "PBEsol": 2.56, "RPBE": 2.2}}, "along [1-10]": {"carried_in_r²SCAN_by": "Ru in place of Cu, with one Cu vacancy", "activation_energy_eV": {"r²SCAN": 1.79, "PBEsol": 1.89, "RPBE": 1.49}}, "along [22-1]": {"carried_in_r²SCAN_by": "Ru in place of Cu, with one Cu vacancy", "activation_energy_eV": {"r²SCAN": 1.95, "PBEsol": 2.07, "RPBE": 1.72}}, "segregation_energy_eV_negative_if_bound": {"r²SCAN": -0.22, "PBEsol": -0.22, "RPBE": -0.11}, "easiest_top_over_the_lowest_state_in_the_perfect_crystal_eV": {"r²SCAN": 1.57, "PBEsol": 1.67, "RPBE": 1.38}, "easiest_direction_less_the_perfect_crystal_eV": {"r²SCAN": -0.6, "PBEsol": -0.67, "RPBE": -0.71}, "agreement": "The methods agree on the sign. In r²SCAN, PBEsol and RPBE the activation energy is lower along the boundary. They span 0.11 eV, or 15% of the largest.", "with_the_segregation_energy_counted": {"about": "That difference plus the segregation energy is the change in the activation energy of the flux of Ru, while it's dilute and in equilibrium with the perfect crystal. A strongly bound one soon fills its sites, and then gains less.", "easiest_direction_less_the_perfect_crystal_eV": {"r²SCAN": -0.82, "PBEsol": -0.89, "RPBE": -0.82}, "agreement": "The methods agree on the sign. In r²SCAN, PBEsol and RPBE that flux has a lower activation energy along the boundary. They span 0.07 eV, or 8% of the largest."}, "log10_rates": {"about": "The common logarithm of (kT/h) exp(−E/kT), per second, with that activation energy as E. The prefactor is assumed, and entropies and correlation are left out, so it may be off by a few powers of ten.", "at_100_C": {"easiest direction": {"r²SCAN": -11.3, "PBEsol": -12.6, "RPBE": -7.2, "spread": 5.4}, "perfect crystal": {"r²SCAN": -19.4, "PBEsol": -21.7, "RPBE": -16.8, "spread": 4.9}}, "at_400_C": {"easiest direction": {"r²SCAN": -0.3, "PBEsol": -1.0, "RPBE": 2.0, "spread": 3.0}, "perfect crystal": {"r²SCAN": -4.7, "PBEsol": -6.0, "RPBE": -3.3, "spread": 2.7}}}}, "structures": {"of": "Ru in place of Cu, with one Cu vacancy, at the boundary, relaxed in r²SCAN", "cell_A": [[10.1135, 0.0, 0.0], [5.0567, 10.727, 0.0], [0.0, 0.0, 22.9923]], "boundary_at_z_A": 11.5, "symbols": "Cu Cu Cu Cu Cu Cu Cu Cu Cu Cu Cu Cu Cu Cu Cu Cu Cu Cu Cu Cu Cu Cu Cu Cu Cu Cu Cu Cu Cu Cu Cu Cu Cu Cu Cu Cu Cu Cu Cu Cu Cu Cu Cu Cu Cu Cu Cu Cu Cu Cu Cu Cu Cu Cu Cu Cu Cu Cu Cu Cu Cu Cu Cu Cu Cu Cu Cu Cu Cu Cu Cu Cu Cu Cu Cu Cu Cu Cu Cu Cu Cu Cu Cu Cu Cu Cu Cu Cu Cu Cu Cu Cu Cu Cu Cu Cu Cu Cu Cu Cu Cu Cu Cu Cu Cu Cu Cu Cu Cu Cu Cu Cu Cu Cu Cu Cu Cu Cu Cu Cu Cu Cu Cu Cu Cu Cu Cu Cu Cu Cu Cu Cu Cu Cu Cu Cu Cu Cu Cu Cu Cu Cu Cu Cu Cu Cu Cu Cu Cu Cu Cu Cu Cu Cu Cu Cu Cu Cu Cu Cu Cu Cu Cu Cu Cu Cu Cu Cu Cu Cu Cu Cu Cu Cu Cu Cu Cu Cu Cu Cu Cu Cu Cu Cu Cu Cu Cu Cu Cu Cu Cu Cu Cu Cu Cu Cu Cu Cu Cu Cu Cu Cu Cu Cu Cu Cu Cu Cu Cu Cu Cu Cu Cu Cu Ru", "lowest_form_A": [[0.63, 7.99, 0.04], [0.63, 4.64, 0.6], [0.63, 0.58, 1.02], [1.9, 6.6, 1.58], [0.63, 1.24, 21.41], [1.9, 5.94, 21.98], [1.9, 10.0, 22.39], [1.9, 2.62, 22.96], [3.16, 7.99, 0.04], [3.16, 4.64, 0.6], [3.16, 0.58, 1.02], [4.42, 6.6, 1.58], [3.16, 1.24, 21.41], [4.42, 5.94, 21.98], [4.42, 10.0, 22.39], [4.42, 2.62, 22.96], [5.69, 7.99, 0.04], [5.69, 4.64, 0.6], [5.69, 0.58, 1.02], [6.95, 6.6, 1.58], [5.69, 1.24, 21.41], [6.95, 5.94, 21.98], [6.95, 10.0, 22.39], [6.95, 2.62, 22.96], [8.22, 7.99, 0.04], [8.22, 4.64, 0.6], [8.22, 0.58, 1.02], [9.48, 6.6, 1.58], [8.22, 1.24, 21.41], [9.48, 5.94, 21.98], [9.48, 10.0, 22.39], [9.48, 2.62, 22.96], [1.9, 9.21, 2.02], [0.63, 2.75, 2.15], [0.63, 5.03, 3.03], [1.9, 0.84, 3.16], [0.63, 7.47, 3.58], [1.9, 3.26, 4.23], [0.63, 9.76, 4.32], [1.9, 5.74, 5.04], [0.64, 1.41, 5.25], [1.9, 8.05, 5.75], [0.64, 3.95, 6.25], [1.9, 10.36, 6.46], [0.63, 6.32, 7.19], [1.9, 2.1, 7.29], [0.63, 8.63, 7.93], [1.91, 4.51, 8.34], [0.63, 0.32, 8.48], [0.64, 2.6, 9.36], [1.91, 9.48, 9.94], [0.65, 4.76, 10.49], [0.63, 0.72, 10.9], [0.64, 8.08, 11.46], [1.91, 2.73, 11.54], [1.91, 6.06, 12.12], [1.91, 10.12, 12.5], [0.64, 4.11, 13.09], [0.63, 1.48, 13.5], [1.92, 7.96, 13.63], [1.91, 5.68, 14.52], [0.64, 9.87, 14.64], [1.9, 3.24, 15.07], [0.64, 7.45, 15.71], [1.89, 0.95, 15.79], [0.64, 4.98, 16.54], [1.9, 9.3, 16.74], [0.63, 2.67, 17.24], [1.9, 6.76, 17.73], [0.63, 0.36, 17.95], [1.9, 4.39, 18.68], [0.63, 8.62, 18.76], [1.9, 2.1, 19.41], [0.63, 6.19, 19.83], [1.89, 10.39, 19.96], [1.89, 8.11, 20.84], [0.63, 3.84, 20.97], [4.42, 9.21, 2.02], [3.16, 2.75, 2.15], [3.16, 5.03, 3.03], [4.43, 0.84, 3.16], [3.16, 7.47, 3.58], [4.43, 3.26, 4.23], [3.16, 9.76, 4.31], [4.43, 5.73, 5.04], [3.16, 1.41, 5.26], [4.43, 8.05, 5.74], [3.16, 3.96, 6.25], [4.43, 10.36, 6.46], [3.16, 6.33, 7.18], [4.43, 2.11, 7.29], [3.16, 8.63, 7.92], [4.43, 4.55, 8.36], [3.16, 0.33, 8.49], [3.17, 2.63, 9.38], [4.46, 6.89, 9.43], [4.43, 9.47, 9.94], [3.21, 4.82, 10.54], [3.16, 0.71, 10.9], [3.19, 8.01, 11.44], [4.43, 2.74, 11.54], [4.43, 10.08, 12.49], [3.17, 4.12, 13.07], [3.16, 1.5, 13.51], [4.44, 7.91, 13.58], [4.43, 5.68, 14.47], [3.17, 9.86, 14.64], [4.43, 3.25, 15.06], [3.18, 7.45, 15.7], [4.43, 0.95, 15.79], [3.17, 4.98, 16.53], [4.43, 9.3, 16.74], [3.16, 2.67, 17.23], [4.43, 6.77, 17.74], [3.16, 0.36, 17.94], [4.43, 4.39, 18.68], [3.16, 8.62, 18.77], [4.42, 2.1, 19.41], [3.16, 6.19, 19.83], [4.42, 10.39, 19.96], [4.42, 8.11, 20.85], [3.16, 3.84, 20.97], [6.95, 9.21, 2.02], [5.69, 2.75, 2.15], [5.69, 5.03, 3.03], [6.95, 0.84, 3.17], [5.69, 7.47, 3.58], [6.95, 3.26, 4.23], [5.69, 9.76, 4.31], [6.96, 5.73, 5.04], [5.69, 1.41, 5.26], [6.96, 8.05, 5.75], [5.69, 3.96, 6.26], [6.96, 10.36, 6.46], [5.7, 6.33, 7.18], [6.96, 2.11, 7.29], [5.7, 8.63, 7.91], [6.95, 4.54, 8.36], [5.7, 0.34, 8.49], [5.69, 2.65, 9.37], [6.96, 6.87, 9.48], [6.95, 9.47, 9.93], [5.66, 4.84, 10.54], [5.7, 0.72, 10.9], [5.68, 7.99, 11.44], [6.96, 2.75, 11.54], [6.97, 6.06, 12.13], [6.95, 10.12, 12.5], [5.69, 4.13, 13.07], [5.7, 1.5, 13.5], [6.95, 7.96, 13.63], [6.95, 5.68, 14.53], [5.68, 9.86, 14.64], [6.96, 3.24, 15.07], [5.68, 7.45, 15.7], [6.96, 0.94, 15.79], [5.69, 4.98, 16.53], [6.95, 9.3, 16.74], [5.69, 2.67, 17.23], [6.95, 6.76, 17.74], [5.69, 0.36, 17.94], [6.95, 4.39, 18.68], [5.69, 8.62, 18.77], [6.95, 2.1, 19.41], [5.69, 6.19, 19.83], [6.95, 10.39, 19.96], [6.95, 8.11, 20.84], [5.69, 3.84, 20.97], [9.48, 9.21, 2.02], [8.22, 2.75, 2.15], [8.22, 5.03, 3.03], [9.48, 0.84, 3.17], [8.22, 7.47, 3.58], [9.48, 3.26, 4.23], [8.22, 9.76, 4.31], [9.48, 5.74, 5.05], [8.22, 1.41, 5.26], [9.48, 8.05, 5.75], [8.22, 3.96, 6.26], [9.48, 10.36, 6.47], [8.22, 6.33, 7.19], [9.49, 2.1, 7.28], [8.22, 8.63, 7.92], [9.48, 4.53, 8.35], [8.22, 0.32, 8.48], [8.22, 2.62, 9.36], [9.46, 6.88, 9.48], [9.49, 9.48, 9.93], [8.21, 4.78, 10.49], [8.22, 0.73, 10.91], [8.22, 8.08, 11.46], [9.49, 2.74, 11.54], [9.49, 6.07, 12.1], [9.49, 10.13, 12.51], [8.23, 4.11, 13.09], [8.22, 1.49, 13.5], [9.48, 7.97, 13.64], [9.49, 5.68, 14.52], [8.22, 9.88, 14.65], [9.49, 3.24, 15.07], [8.22, 7.45, 15.72], [9.48, 0.94, 15.79], [8.22, 4.98, 16.54], [9.48, 9.31, 16.74], [8.22, 2.67, 17.24], [9.48, 6.76, 17.74], [8.22, 0.36, 17.95], [9.48, 4.39, 18.68], [8.22, 8.62, 18.76], [9.48, 2.1, 19.41], [8.22, 6.19, 19.83], [9.48, 10.4, 19.96], [9.48, 8.11, 20.84], [8.22, 3.84, 20.97], [1.91, 6.86, 9.48]], "top_of_the_easiest_route_A": [[0.63, 7.99, 0.04], [0.63, 4.64, 0.6], [0.63, 0.58, 1.02], [1.9, 6.6, 1.58], [0.63, 1.24, 21.41], [1.9, 5.94, 21.98], [1.9, 10.0, 22.39], [1.9, 2.62, 22.96], [3.16, 7.99, 0.04], [3.16, 4.64, 0.6], [3.16, 0.58, 1.02], [4.42, 6.6, 1.58], [3.16, 1.24, 21.41], [4.42, 5.94, 21.98], [4.42, 10.0, 22.39], [4.42, 2.62, 22.96], [5.69, 7.99, 0.04], [5.69, 4.64, 0.6], [5.69, 0.58, 1.02], [6.95, 6.6, 1.58], [5.69, 1.24, 21.41], [6.95, 5.94, 21.98], [6.95, 10.0, 22.39], [6.95, 2.62, 22.96], [8.22, 7.99, 0.04], [8.22, 4.64, 0.6], [8.22, 0.58, 1.02], [9.48, 6.6, 1.58], [8.22, 1.24, 21.41], [9.48, 5.94, 21.98], [9.48, 10.0, 22.39], [9.48, 2.62, 22.96], [1.9, 9.21, 2.01], [0.63, 2.74, 2.15], [0.63, 5.03, 3.03], [1.9, 0.83, 3.17], [0.63, 7.45, 3.58], [1.9, 3.25, 4.23], [0.65, 9.74, 4.28], [1.9, 5.72, 5.05], [0.63, 1.41, 5.27], [1.9, 8.04, 5.75], [0.65, 3.93, 6.27], [1.91, 10.35, 6.46], [0.63, 6.32, 7.2], [1.95, 2.09, 7.29], [0.62, 8.62, 7.92], [1.94, 4.55, 8.34], [0.67, 0.3, 8.44], [1.91, 6.87, 9.49], [1.89, 9.49, 9.9], [0.62, 4.84, 10.49], [0.64, 0.66, 10.89], [0.62, 8.12, 11.44], [1.89, 2.59, 11.75], [1.94, 6.09, 12.05], [1.89, 10.16, 12.51], [0.63, 4.16, 13.08], [0.62, 1.49, 13.58], [1.9, 7.98, 13.62], [1.9, 5.71, 14.51], [0.63, 9.9, 14.65], [1.89, 3.27, 15.07], [0.64, 7.49, 15.71], [1.89, 0.97, 15.83], [0.64, 5.0, 16.53], [1.9, 9.33, 16.74], [0.63, 2.69, 17.25], [1.9, 6.78, 17.73], [0.63, 0.38, 17.96], [1.9, 4.41, 18.68], [0.63, 8.63, 18.77], [1.9, 2.11, 19.42], [0.63, 6.2, 19.83], [1.9, 10.4, 19.97], [1.89, 8.11, 20.85], [0.63, 3.85, 20.98], [4.42, 9.21, 2.01], [3.16, 2.74, 2.14], [3.16, 5.03, 3.03], [4.43, 0.83, 3.17], [3.16, 7.46, 3.58], [4.42, 3.26, 4.22], [3.16, 9.76, 4.31], [4.43, 5.72, 5.04], [3.17, 1.4, 5.26], [4.43, 8.03, 5.74], [3.17, 3.94, 6.25], [4.42, 10.34, 6.45], [3.17, 6.32, 7.18], [4.4, 2.1, 7.34], [3.16, 8.61, 7.92], [4.41, 4.5, 8.36], [3.16, 0.18, 8.24], [4.42, 6.83, 9.49], [4.44, 9.48, 9.88], [3.13, 4.42, 10.5], [3.19, 1.48, 10.09], [3.16, 8.13, 11.45], [4.46, 2.65, 11.71], [4.39, 6.07, 12.03], [4.44, 10.14, 12.52], [3.17, 4.14, 13.1], [3.18, 1.52, 13.64], [4.43, 7.96, 13.62], [4.43, 5.71, 14.5], [3.16, 9.89, 14.65], [4.44, 3.28, 15.09], [3.17, 7.48, 15.71], [4.44, 0.97, 15.84], [3.16, 5.0, 16.53], [4.43, 9.33, 16.75], [3.16, 2.7, 17.24], [4.43, 6.78, 17.74], [3.16, 0.38, 17.96], [4.43, 4.41, 18.68], [3.16, 8.63, 18.77], [4.42, 2.11, 19.42], [3.16, 6.2, 19.83], [4.42, 10.4, 19.97], [4.42, 8.11, 20.85], [3.16, 3.85, 20.98], [6.95, 9.2, 2.0], [5.69, 2.74, 2.15], [5.69, 5.03, 3.02], [6.96, 0.84, 3.17], [5.69, 7.45, 3.58], [6.95, 3.25, 4.23], [5.68, 9.74, 4.27], [6.96, 5.69, 5.04], [5.7, 1.42, 5.28], [6.95, 7.99, 5.73], [5.68, 3.92, 6.27], [6.92, 10.3, 6.36], [5.69, 6.3, 7.2], [6.94, 2.1, 7.33], [5.7, 8.59, 7.91], [6.93, 4.49, 8.37], [5.67, 0.32, 8.45], [5.6, 2.61, 9.41], [6.95, 6.86, 9.5], [6.99, 9.53, 9.9], [5.68, 4.74, 10.5], [5.69, 0.72, 10.87], [5.7, 8.13, 11.45], [6.96, 2.72, 11.55], [6.94, 6.11, 12.09], [7.01, 10.22, 12.48], [5.71, 4.15, 13.09], [5.71, 1.5, 13.56], [6.96, 8.02, 13.62], [6.97, 5.72, 14.52], [5.7, 9.89, 14.65], [6.96, 3.28, 15.08], [5.7, 7.49, 15.71], [6.96, 0.97, 15.82], [5.69, 5.01, 16.53], [6.96, 9.33, 16.75], [5.7, 2.69, 17.25], [6.96, 6.78, 17.74], [5.69, 0.38, 17.96], [6.96, 4.41, 18.68], [5.69, 8.63, 18.77], [6.96, 2.11, 19.42], [5.69, 6.2, 19.83], [6.95, 10.4, 19.97], [6.95, 8.11, 20.85], [5.69, 3.85, 20.98], [9.48, 9.2, 2.01], [8.22, 2.74, 2.14], [8.22, 5.02, 3.02], [9.48, 0.84, 3.17], [8.22, 7.44, 3.58], [9.48, 3.25, 4.23], [8.22, 9.73, 4.27], [9.48, 5.69, 5.05], [8.22, 1.41, 5.28], [9.48, 8.0, 5.74], [8.22, 3.91, 6.27], [9.53, 10.3, 6.36], [8.21, 6.26, 7.18], [9.5, 2.09, 7.31], [8.22, 8.53, 7.91], [9.48, 4.51, 8.36], [8.22, 0.32, 8.47], [8.25, 2.61, 9.38], [9.48, 6.89, 9.49], [9.45, 9.55, 9.91], [8.22, 4.77, 10.51], [8.23, 0.7, 10.9], [8.22, 8.13, 11.45], [9.49, 2.71, 11.58], [9.48, 6.12, 12.11], [9.45, 10.23, 12.46], [8.22, 4.14, 13.08], [8.22, 1.52, 13.53], [9.48, 8.04, 13.62], [9.49, 5.72, 14.52], [8.22, 9.92, 14.65], [9.48, 3.28, 15.07], [8.22, 7.49, 15.71], [9.48, 0.97, 15.82], [8.22, 5.0, 16.53], [9.48, 9.33, 16.75], [8.22, 2.69, 17.24], [9.48, 6.78, 17.73], [8.22, 0.38, 17.96], [9.48, 4.41, 18.68], [8.22, 8.63, 18.77], [9.48, 2.11, 19.42], [8.22, 6.2, 19.83], [9.48, 10.4, 19.97], [9.48, 8.11, 20.85], [8.22, 3.85, 20.98], [0.8, 2.63, 9.42]]}, "notes_on_the_results": {"doubts": ["For Ru as an interstitial, or on a site beside an interstitial Cu atom, at the boundary: its highest hop along [1-10] moves 6 atoms at once, by 10.7 Å in all, in a cell only 10.1 Å wide, so its barrier may depend on that width.", "For Ru as an interstitial, or on a site beside an interstitial Cu atom, at the boundary: its highest hop along [22-1] moves 6 atoms at once, by 9.1 Å in all, in a cell only 10.1 Å wide, so its barrier may depend on that width."]}, "run_times": ["search for forms and paths on the learned potential PET-MAD, 19 runs (107 to 217 atoms): 1 to 2,925 s each on 8 vCPUs (AMD EPYC, AMD EPYC 9755, Intel Xeon).", "search for forms and paths on the learned potential PET-MAD, 3 runs (215 to 217 atoms): 91 to 6,774 s each on 16 vCPUs (AMD EPYC 9755).", "force constants on the learned potential PET-MAD, from which DFT's optimiser starts, 51 runs (215 to 217 atoms): 62 to 260 s each on 8 vCPUs (AMD EPYC 9755).", "r²SCAN relaxations of forms, paths and saddles in the DFT code, 56 runs (215 to 217 atoms): 15 to 359 s each on one H100.", "r²SCAN single point, with a search for lower electronic states, in the DFT code, 28 runs (107 to 217 atoms): 31 to 120 s each on one H100.", "PBEsol stresses of the perfect crystal, for its lattice, in the DFT code (1 atoms): 4 s on 16 vCPUs (AMD EPYC).", "PBEsol single point, with a search for lower electronic states, in the DFT code, 14 runs (107 to 217 atoms): 20 to 58 s each on one H100.", "RPBE stresses of the perfect crystal, for its lattice, in the DFT code (1 atoms): 5 s on 16 vCPUs (AMD EPYC).", "RPBE single point, with a search for lower electronic states, in the DFT code, 14 runs (107 to 217 atoms): 22 to 77 s each on one H100.", "r²SCAN single point, with a search for lower electronic states, in the DFT code (216 atoms): 57 s on one H200.", "PBEsol single point, with a search for lower electronic states, in the DFT code (216 atoms): 32 s on one H200.", "RPBE single point, with a search for lower electronic states, in the DFT code (216 atoms): 31 s on one H200.", "r²SCAN relaxations of forms, paths and saddles in the DFT code, 7 runs (107 to 108 atoms): 572 to 1,474 s each on 8 vCPUs (AMD EPYC 9755).", "r²SCAN single point, with a search for lower electronic states, in the DFT code (108 atoms): 371 s on 16 vCPUs (AMD EPYC).", "PBEsol single point, with a search for lower electronic states, in the DFT code (108 atoms): 311 s on 8 vCPUs (AMD EPYC).", "RPBE single point, with a search for lower electronic states, in the DFT code (108 atoms): 339 s on 8 vCPUs (AMD EPYC)."]}